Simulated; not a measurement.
{"formula": "Ag2AlBSe4", "space_group": "I-4", "property": "electronic permittivity and Born charges", "method": {"name": "HSE06 perturbation theory, with the ions held, on the structure from r²SCAN", "program": "dft", "known_error": "In our tests of HSE06 on 19 crystals without moments, the electronic permittivity was typically 2% from the measured one, and at worst 35% too low."}, "notes": ["The indices and the reflectance, at normal incidence, hold well below the gap and above the vibrations, and the polarisability is by Clausius and Mossotti's relation. A single permittivity is a mean over directions, and the single index and the reflectance follow from the mean electronic permittivity. The principal indices are listed lowest first, and the birefringence is their spread.", "Tensors have x along a and y in the plane of a and b, and a Born tensor is that of the atom at its site's listed position, with a row for each direction of the field. An element's sites are numbered in the structure's order.", "The structure's stability wasn't tested in HSE06.", "The remaining notes are on the crystal's structure and ground state.", "r²SCAN puts Cu's and Ag's filled d levels too high, so such a compound's gap is typically 0.6 to 1.1 eV too narrow, and can close."], "values": {"electronic_permittivity": 6.59, "refractive_index": 2.57, "principal_refractive_indices": [2.513, 2.593, 2.593], "birefringence": 0.08, "reflectance_below_the_gap": 0.193, "electronic_polarisability_Å3_per_formula_unit": 27.1, "electronic_permittivity_tensor": [[6.73, 0, 0], [0, 6.73, 0], [0, 0, 6.32]], "born_charges_e": [{"site": "Ag1", "mean": 1.1, "tensor": [[1.17, -0.07, 0], [0.07, 1.17, 0], [0, 0, 0.97]]}, {"site": "Ag2", "mean": 1.21, "tensor": [[1.41, 0.05, 0], [-0.05, 1.41, 0], [0, 0, 0.8]]}, {"site": "Al", "mean": 2.59, "tensor": [[2.54, -0.25, 0], [0.25, 2.54, 0], [0, 0, 2.69]]}, {"site": "B", "mean": 1.8, "tensor": [[1.84, 0.13, 0], [-0.13, 1.84, 0], [0, 0, 1.71]]}, {"site": "Se", "mean": -1.67, "tensor": [[-1.56, 0.17, 0.11], [0.1, -1.92, -0.66], [0.06, -0.53, -1.54]]}]}, "structure": {"cell": {"a": 5.87, "c": 10.145}, "sites": [["Ag", "2a", 0, 0, 0], ["Ag", "2c", 0, 0.5, 0.25], ["Al", "2b", 0, 0, 0.5], ["B", "2d", 0, 0.5, 0.75], ["Se", "8g", 0.191, 0.2773, 0.635]], "relaxed_in": "r²SCAN", "starting_structure": "a calculated one from the Alexandria database"}, "ground_state": {"method": "r²SCAN", "program": "dft", "energy_above_hull_meV_per_atom": 37, "magnetic_order": "none"}, "run_times": {"this_property": ["HSE06 single point (8 atoms, 3×3×3 k-mesh): 9 s on 16 vCPUs (AMD EPYC).", "HSE06 DFPT permittivity and Born charges with their ground state (8 atoms, 3×3×3 k-mesh, 4×4×4 k-mesh for the field's response in a reduced basis, 8×8×8 k-mesh for the sum of the electric susceptibility, 2×2×2 k-mesh for the exact exchange in that response): 6.0 min on 32 vCPUs (AMD EPYC).", "Together these used 3.2 vCPU-hours."]}}